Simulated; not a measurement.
{"formula": "HfZrO4", "space_group": "P-1", "property": "point defect", "of": {"defect": "Zr vacancy"}, "method": {"name": "HSE06 supercell at one k-point, with the atoms relaxed from where r²SCAN left them after a search in PBEsol, and corrected for its size", "program": "VASP 6.6.1, with our DFT code for the band gap and the permittivities, and pydefect 0.10.1 for the correction", "known_error": "This sort of defect wasn't checked systematically, but donors' levels deeper than 0.1 eV were 0.3 eV from measured ones on average, and anion vacancies' 0.5 eV; it binds localised holes less deeply than our study in r²SCAN, by up to 2 eV in the widest gaps; those tests had no relaxation in the hybrid."}, "notes": ["Charges from +4 to −4 were calculated, in a supercell of 72 atoms whose images lie 9.5 Å apart. There, at one mean-value k-point, away from Γ, VASP relaxed 94 defect structures with PBEsol, and then, with r²SCAN, the best at each charge that the defect held. A relaxation stops, often at its first step in the second functional, once it is predicted to gain under 4 meV more in the first or 8 meV in the second, and that gain is counted. One that runs out of steps may have up to 50 meV left. The size correction (after Kumagai and Oba) uses a static permittivity of 16 to 21 by axis.", "The remaining notes are on the crystal's structure and ground state.", "The gap in r²SCAN is typically 20 to 30% too narrow, by our tests."], "caution": "Some of these results are doubtful; see the notes after them.", "structure": {"cell": {"a": 5.134, "b": 5.204, "c": 5.313, "alpha": 89.89, "beta": 80.57, "gamma": 89.85}, "sites": [["Hf", "2i", 0.223, 0.4588, 0.2084], ["Zr", "2i", 0.2246, 0.0427, 0.7095], ["O", "2i", 0.0505, 0.7553, 0.9783], ["O", "2i", 0.052, 0.7404, 0.4781], ["O", "2i", 0.429, 0.1673, 0.3436], ["O", "2i", 0.4319, 0.3343, 0.8448]], "relaxed_in": "r²SCAN", "starting_structure": "an ordered model of a disordered alloy, made by putting other elements into a structure from the Materials Project or the Crystallography Open Database and relaxing it with the learned potential PET-OMat"}, "values": {"stable_charges": null, "transition_levels": null}, "ground_state": {"method": "r²SCAN", "program": "our DFT code", "energy_above_hull_meV_per_atom": 0, "magnetic_order": "none"}, "notes_on_the_results": {"notes": ["VASP then relaxed the perfect cell and ten of the defect's structures in HSE06, on the same lattice. The perfect cell's atoms moved by up to 0.01 Å, which gained 0.03 eV, and the defect's structures were given the same moves beforehand. The valence-band top is the perfect cell's highest level, moved by r²SCAN's step from its k-point to the true top. The gap of 5.43 eV is HSE06's by our DFT code on r²SCAN's structure, plus the 0.05 eV by which relaxing widened it at the cell's k-point. These values leave out spin–orbit coupling, which hardly changes the ground state's gap.", "With r²SCAN, VASP also ran the states that are stable or nearly so in a larger supercell, of 144 atoms whose images lie 12.4 Å apart, but at a charge of +4, a filled level lies too near an empty one there to be sure that it holds its electrons. So they all keep the first cell's energies, of which that state's is less sure than usual.", "Its levels in HSE06 aren't settled, since not every run finished soundly.", "Counting from the valence-band top, the study from r²SCAN's energies, in HSE06's gap of 5.38 eV on r²SCAN's structure, has (+4/+3) at 0.12 eV; (+3/+1) unsettled at 0.61 eV; (+1/0) at 0.75 eV; (0/−1) at 1.78 eV; (−1/−3) at 1.87 eV; (−3/−4) at 1.90 eV. That study's energy at a charge of −3 isn't plain r²SCAN's, whose self-interaction tends to spread a carrier. The trapped hole's energy is taken from its orbital, as calculated in the same structure without that carrier.", "These further numbers aren't settled. By HSE06's own states, at +3, +1, 0, −1, −2, −3 and −4, (+3/+1) lies 0.74 eV above the valence-band top, (+1/0) lies 0.78 eV above the valence-band top, the metastable (−3/−4) lies 1.75 eV above the valence-band top, (0/−1) lies 1.97 eV above the valence-band top and (−1/−4) lies 2.02 eV above the valence-band top."]}, "run_times": {"this_property": ["Our DFT code, r²SCAN single point (12 atoms, 72 k-points): 6 s on 4 vCPUs (AMD EPYC).", "Our DFT code, HSE06 single point with band energies (12 atoms, 48 k-points, bands at 5 k-points): 41 s on 16 vCPUs (AMD EPYC).", "Our DFT code, r²SCAN single point with band energies (12 atoms, 160 k-points, bands at 4 k-points): 9 s on 4 vCPUs (AMD EPYC).", "Our DFT code, r²SCAN DFPT Γ-point phonons, permittivity and Born charges with their ground state (12 atoms, 72 k-points, further k-points of its own for the field's response): 25 s on 16 vCPUs (AMD EPYC).", "pydefect, finite-size charge corrections, 108 runs: 2 to 5 s each on 4 vCPUs, summing to 4.4 min.", "Its runs, timed or not, include those on the perfect crystal, and the semilocal search for the defect's structures."]}}